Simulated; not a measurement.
{"formula": "Ce3Pm4SmN8", "space_group": "R-3m", "property": "band gap", "method": {"name": "HSE06, without phonons or spin–orbit coupling", "program": "our DFT code", "known_error": "In our tests HSE06 left no gap in two magnets that are measured to have one of about 1 eV or more."}, "notes": ["The calculation keeps the crystal's symmetry, so it could miss a gap that needs orbitals or charges to order, or atoms to pair.", "The remaining notes are on the crystal's structure and ground state.", "Pm and Sm are calculated as trivalent, with their 4f electrons held in the core, so those moments and levels are left out. Their PAW files are pslibrary's, regenerated with an added f projector that was set by agreement with VASP.", "r²SCAN leaves the 4f electron of trivalent Ce at the Fermi level, which can make an insulator a metal. A partly filled 4f shell has several states in r²SCAN, and a calculation can end in one that is up to 0.1 eV per atom above the lowest.", "r²SCAN can give a metal moments that are too large, or that the real one lacks, and can choose the wrong order."], "caution": "Some of these results are doubtful; see the notes after them.", "structure": {"cell": {"a": 7.182, "c": 17.603}, "sites": [["Ce", "9d", 0.5, 0, 0.5], ["Pm", "3a", 0, 0, 0], ["Pm", "9e", 0.5, 0, 0], ["Sm", "3b", 0, 0, 0.5], ["N", "6c", 0, 0, 0.2478], ["N", "18h", 0.1652, 0.8348, 0.0856]], "relaxed_in": "r²SCAN", "starting_structure": "a calculated one from the Alexandria database"}, "values": {"band_gap_eV": 0.0, "sizes_of_the_largest_moments_within_atomic_spheres_μB": {"Ce": 0.82}}, "ground_state": {"method": "r²SCAN", "program": "our DFT code", "energy_above_hull_meV_per_atom": 0, "band_gap_eV": 0.0, "magnetic_order_without_the_4f_moments_of_Pm_and_Sm": "antiferromagnetic", "kind_of_order_is_decided_in_this_method": false}, "notes_on_the_results": {"notes": ["HSE06's state is the lower of two that were found with the d or f orbitals filled differently, by 9 meV per atom.", "HSE06's run for the gap ends with other moments than the ground state's: the net moment per formula unit goes from 0.00 to 0.43 μB.", "The remaining notes are on the crystal's structure and ground state.", "The magnetic order is undecided, since the lowest states are too close to rank with confidence."]}, "run_times": {"this_property": ["Our DFT code, HSE06 single point with band energies, 2 runs (32 atoms, 32 k-points, bands at 2 k-points, spin-polarised): 13 to 21 min each on 32 vCPUs (Intel Xeon).", "Our DFT code, PBEsol+U single point, 2 runs (32 atoms, 4 k-points, spin-polarised): 2.2 to 8.0 min each on 4 vCPUs (Intel Xeon).", "Our DFT code, PBEsol+U search for the lowest filling of the orbitals (32 atoms, 4 k-points, spin-polarised, light settings): 13 min on 4 vCPUs (Intel Xeon).", "Together these used 20 vCPU-hours."]}}